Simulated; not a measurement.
{"formula": "PaSn4S7", "space_group": "Cm", "property": "orbital make-up of the electronic states", "method": {"name": "r²SCAN+rVV10, with Löwdin's projections of the states", "program": "our DFT code", "known_error": "In our tests on 61 crystals, our DFT code and VASP agreed within 0.05 eV on a centre and 1 point on a share nine times in ten, but another choice of orbitals often changes a share by 10 to 60% of itself, and typically moves a centre by 0.1 eV, or by 0.3 for an early metal's d and 0.7 for a metal's p."}, "notes": ["Our DFT code projects the states on free atoms' orbitals, made orthogonal by Löwdin's method, and our own script averages over energy, so counts and shares are approximate.", "A shell's centre is the mean energy of the middle 80% of its filled states, over all its element's atoms, and its marks are the means around their 10% and 90% points. Its count includes its share of the bonds, so a formally empty shell has one too.", "Energies are from the Fermi level, and states are counted down to −12 eV, or −17 for Pa 6d, Sn 5s, Sn 5p and S 3p. A shell may have gaps between its marks, so its centre is a mean and needn't be a level. Weight in a distant band can pull a mark far out, and the centre too.", "In reality the 5f states of Pa are much changed by spin–orbit coupling and by correlation, which are left out, so their figures are only a rough guide.", "Densities of states are of both spins, and are converged to about 5%, except beside narrow peaks and in dips. Those at the Fermi level are averaged over about 0.1 eV, so beside a steep edge they take in its tail.", "The rest of the states lies in shells that aren't named, such as most elements' outer s, or in no orbital, as between the atoms. Most metals' empty p shells aren't projected on, so their neighbours' counts and shares take in part of that weight.", "The d shell of Pa is wide enough to take in part of the neighbours' states, so its weight in the filled states and at the Fermi level can be too high.", "These states are calculated without spin–orbit coupling, which would split Sn 5p.", "The remaining notes are on the crystal's structure and ground state.", "Few compounds of Pa have been made, so a missing competing phase is likelier than usual."], "values": {"filled_shells": {"Pa 6d": {"electrons_per_atom": 2.7, "centre_eV": null, "lower_mark_eV": null, "upper_mark_eV": -2.3}, "Pa 5f": {"electrons_per_atom": 1.6, "centre_eV": -2.53, "lower_mark_eV": -3.9, "upper_mark_eV": -0.8}, "Sn 5s": {"electrons_per_atom": 1.8, "centre_eV": -6.04, "lower_mark_eV": -10.2, "upper_mark_eV": -1.1}, "Sn 5p": {"electrons_per_atom": 1.7, "centre_eV": null, "lower_mark_eV": null, "upper_mark_eV": -1.9}, "S 3p": {"electrons_per_atom": 4.5, "centre_eV": -3.48, "lower_mark_eV": -6.1, "upper_mark_eV": -1.8}}, "states_at_the_fermi_level_per_eV_per_atom": 0.4, "mean_states_per_eV_per_atom_in_ranges_from_the_fermi_level": {"−1.5 to 0 eV": 0.26, "−0.3 to 0 eV": 0.28, "0 to 0.3 eV": 0.26, "0 to 1.5 eV": 0.8}, "shares_at_the_fermi_level_percent": {"S 3p": 41, "Sn 5s": 27, "Pa 5f": 13, "Sn 5p": 10, "Pa 6d": 4, "the rest": 5}, "states_at_the_fermi_level_per_eV_per_atom_of_its_element": {"Pa 6d": 0.18, "Pa 5f": 0.61, "Sn 5s": 0.33, "Sn 5p": 0.12, "S 3p": 0.28}}, "structure": {"cell": {"a": 12.702, "b": 4.013, "c": 12.608, "beta": 105.88}, "sites": [["Pa", "2a", 0, 0, 0], ["Sn", "2a", 0.107, 0, 0.4117], ["Sn", "2a", 0.2419, 0, 0.8304], ["Sn", "2a", 0.4396, 0, 0.574], ["Sn", "2a", 0.7861, 0, 0.2507], ["S", "2a", 0.0894, 0, 0.6093], ["S", "2a", 0.1274, 0, 0.2025], ["S", "2a", 0.3793, 0, 0.0431], ["S", "2a", 0.453, 0, 0.3672], ["S", "2a", 0.6141, 0, 0.9544], ["S", "2a", 0.7532, 0, 0.4461], ["S", "2a", 0.8667, 0, 0.7946]], "relaxed_in": "r²SCAN+rVV10", "starting_structure": "a calculated one from the Alexandria database"}, "ground_state": {"method": "r²SCAN+rVV10", "program": "our DFT code", "energy_above_hull_meV_per_atom": 67, "magnetic_order": "none"}, "notes_on_the_results": {"notes": ["Part of Pa 6d lies far down, among the s bands, which pull its lower mark down to −13.5 eV, and can pull its centre too, which comes out at −5.72 eV, so neither is given as a value.", "Part of Sn 5p lies far down, among the s bands, which pull its lower mark down to −13.5 eV, and can pull its centre too, which comes out at −5.20 eV, so neither is given as a value.", "Within 1.5 eV of the Fermi level the density of states, per eV and atom and averaged over about 0.1 eV, is highest (1.38) at +0.60 eV. It stays above half of that from +0.38 to +1.23 eV. Unaveraged, it is under 0.002, as in a gap or a very light band, from about −0.78 to −0.33 eV.", "The remaining notes are on the crystal's structure and ground state.", "The ground state's Fermi level lies about 0.3 eV above a gap of about 0.5 eV, with 1 electron between them for every 12 atoms."]}, "run_times": {"this_property": ["Our DFT code, r²SCAN+rVV10 single point with density of states (12 atoms, 243 k-points, 1,734-point k-mesh for the density of states): 3.5 min on 16 vCPUs (Intel Xeon)."]}}